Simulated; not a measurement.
{"formula": "Ca3Ni4Si2", "space_group": "C2/m", "property": "optical response and colour of a metal", "method": {"name": "r²SCAN", "program": "dft", "known_error": "In our tests on 21 metals, its reflectance near 633 nm missed the measured one by 4 percentage points in the median, but by 19 to 28 in copper, TiN and AuAl₂, and in an earlier test by 38 in VN."}, "notes": ["The spectrum is that of independent particles, without local fields or spin–orbit coupling. The free electrons' damping isn't calculated, but taken as 0.1 eV. The transitions between bands are smeared by 0.1 eV, and their lifetimes, which would smooth peaks and dips, are left out.", "A reflectance is a flat surface's at normal incidence, and the colour is that of its mirror reflection in daylight. They and ε are means over polarisations. The film is free-standing and has that mean ε, and the sunlight is AM1.5G. The sphere is far smaller than the wavelength, and a value for a range is a mean over photon energy.", "The lowest plasmon is taken as the first energy at which ε₁ rises through zero with an ε₂ under 2, or under 5 if that zero is sharp. The strongest peak of energy loss can lie far higher. Over 8 eV ε₁ often grazes zero, so the plasmon can be many eV wide, and another zero could have counted. Its energy hasn't been tested against measurement."], "structure": {"cell": {"a": 10.245, "b": 3.961, "c": 8.055, "beta": 103.2}, "sites": [["Ca", "2a", 0, 0, 0], ["Ca", "4i", 0.3808, 0, 0.6158], ["Ni", "4i", 0.0968, 0, 0.6463], ["Ni", "4i", 0.2606, 0, 0.916], ["Si", "4i", 0.3186, 0, 0.2133]], "relaxed_in": "r²SCAN", "starting_structure": "a calculated one from the Alexandria database"}, "values": {"unscreened_plasma_energy_of_free_electrons_eV": 4.12, "least_unscreened_plasma_energy_over_polarisations_eV": 1.57, "polarisation_of_plasmon_and_onset": "in the direction in which the crystal conducts best", "lowest_plasmon_eV": 13.36, "interband_onset_eV": null, "reflectance_percent": {"450 nm": 49, "550 nm": 50, "633 nm": 55, "650 nm": 55}, "permittivity_at_633_nm": {"ε1": -1.9, "ε2": 13}, "interband_ε2": {"0.5 eV": 22, "0.75 eV": 40, "1 eV": 26, "1.25 eV": 19, "1.5 eV": 14, "2 eV": 12, "3 eV": 8.7, "5 eV": 5.2}, "plasmonic_quality_−ε1/ε2_at_633_nm": 0.15, "colour_CIELAB": {"L*": 77, "a*": 3, "b*": 2, "C*": 4}, "sunlight_absorbed_by_an_opaque_piece_percent": 42, "daylight_through_a_10_nm_film_percent": 35, "width_of_hyperbolic_range_eV": 0.14, "absorption_of_a_small_sphere_in_water_um2_per_um3": {"400 to 700 nm": 23, "700 to 1350 nm": 5.2}, "mean_interband_ε2_from_800_to_2500_nm": 25}, "ground_state": {"method": "r²SCAN", "program": "dft", "energy_above_hull_meV_per_atom": 3, "magnetic_order": "none"}, "notes_on_the_results": {"notes": ["The free electrons' plasma energy is 4.12 eV (6.3 along b, 3.0 at 30° from c and 1.6 at 16° from a). The plasmon is given for light polarised in the direction in which the crystal conducts best. That polarisation's ε₁ first rises through zero at 3.98 eV, but with an ε₂ of 4.4 that is too damped to count as a plasmon. With such a loss a zero counts only if its width is under a fifth of its energy, and this one's width is 1.25 eV. The lowest zero that is sharp, or has little loss, is the plasmon at 13.36 eV.", "Up to 8 eV, the mean ε₂ of the transitions between bands has a local peak of 40 at 0.8 eV. For light polarised in the direction in which the crystal conducts best, the ε₂ of the transitions between bands is already over 1 at 0.3 eV, the lowest energy that is looked at, so no onset is given. A clear window, in which it stays under 1 just above the plasmon, is looked for only where the plasmon lies under 5 eV.", "At 633 nm, by axis, ε is −8.3 + 8.2i along b, −3.7 + 16i at 29° from c and 6.4 + 14i at 16° from a. Depending on the polarisation, the reflectance runs from 43 to 66%, a contrast of 24 points by the unrounded values.", "The absorption of a small sphere of it in water has no strong, clear peak between 0.5 and 5 eV, but rises to 77 μm² per μm³ by 5 eV. The sphere's plasmon needs ε₁ near −3.5 and a small ε₂.", "From 0.50 eV to 0.64 eV the crystal is hyperbolic: ε₁ is negative for one polarisation and positive for another, and in both larger in size than ε₂. The loss matters least at 0.56 eV, where ε is −110 + 57i along b and 14 + 8.7i at 30° from a. Its lower end is set by the positive ε₁, and just beyond it ε is 9.5 + 10i at 37° from a. Its upper end is set by the positive ε₁, and just beyond it ε is 17 + 18i at 34° from c."]}, "run_times": {"this_property": ["r²SCAN single point with independent-particle optics (9 atoms, 450 k-points, 83 empty bands, k·p interpolation between the k-points): 12 min on 16 vCPUs (AMD EPYC)."]}}